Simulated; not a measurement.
{"film": "amorphous In–Ga–Zn oxide (In:Ga:Zn = 3:2:1)", "defect": "an oxygen vacancy", "method": "Plane-wave PAW DFT in VASP 6.6.1, with the potentials In_d, Ga_d_GW, Zn, O and H, at 450 eV, in a periodic amorphous cell of about 72 metal atoms, made self-consistent at the one k-point (¼, ¼, ¼). Each run begins with a rough one in PBEsol, which in a charged cell gives a BRMIX warning, as it starts from neutral atoms. Every run is a single point at a structure that r²SCAN relaxed in our DFT code, in a cell that a learned potential had quenched. A defect's structure is a minimum from a search about one site. It needn't be the lowest there, nor its charge the stable one. The cell has one defect for about 100 O, and a uniform background cancels any charge. Its O are matched to the perfect film's by the least movement, which also names any vacant site, and a distance from the defect is from the nearest of that site and its H. The O K edge is the absorption of X-rays by one O's 1s electron, in the dipole approximation, as the mean of three polarisations. The cell is made self-consistent, without spin, with a whole 1s electron or half of one taken from that O and from the cell, in the meta-GGA r²SCAN or LAK. With that density held, the empty levels are found at four special k-points. A line's energy is its level, plus the cost in total energy of the whole hole in the same functional, plus one constant for each method, which puts crystalline ZnO's highest peak at 537.6 eV, the median of seven published spectra, which span 1.1 eV. Lines are Gaussians, 1 eV wide at half height, and there are no vibrations or excitations of a second electron. Everything is for 528 to 548 eV. The edge is where the cross-section first reaches 0.25 Mb, the mean energy is weighted by it, and a peak is a maximum that stands out by 3% of the highest. An initial-state shift is the depth of r²SCAN's 1s level with no hole, less the mean in the perfect cell. For that, the levels of the half of the atoms that lie furthest from the defect are aligned with the perfect cell's. The O is the hydroxyl's, or at a vacancy the one within 4 Å whose level the vacancy changes most, up or down. It's compared with the O at the same site of the perfect film. A film's spectrum would be the mean over all its O. In, Ga and Zn count as bonded to O within 2.65, 2.35 and 2.5 Å, and to H within 2.45, 2.2 and 2.25, and H to O within 1.3.", "film's_making": "The film is modelled by 8 cubic, periodic and stoichiometric cells of 174 atoms, with no surface and no hydrogen of their own. A learned potential cooled each from a melt, at 10 K/ps from 1,900 to 700 K, at no pressure. r²SCAN relaxed the cells to zero pressure, though a cube keeps a shear stress of about 1 GPa, and aged them: it put a vacancy (neutral, and +2) or a proton at each O, or a hydride beside each metal atom, relaxed, undid that and relaxed again, and kept any form that was over 0.04 eV lower with no O–O or metal–metal bond. A wider search can still find lower ones. A sputtered or ALD film isn't made so, and its structure may differ.", "known_errors": "At three sites in r²SCAN with a whole hole, a 3×3×3 mesh in place of the four k-points changed the cross-section by 1% on average, and moved the edge and peaks by at most 0.1 eV, though a faint peak can come or go. No larger cell was tried, and no second code has repeated a spectrum.", "lab_check": "Six measured peaks of crystalline β-Ga₂O₃, In₂O₃ and Mg(OH)₂ were compared with our nearest ones. On the scale that we had fixed beforehand, from the highest peaks of ZnO and MgO, r²SCAN's with a whole hole were 1.0 eV off on average, or 30% of the peaks' spacing, which misses our bar of 15%. That matched different peaks of MgO, so after seeing the spectra we set the scale here on ZnO alone. On it the miss is 0.5 eV (15%) with a whole hole in either functional, which is no fresh test. Half a hole does as well on the oxides, but gives no separate first peak in the hydroxide. The heights weren't checked, and we found no measured spectrum of a film like these or of a defect.", "series": "O K edges: oxygen vacancies in amorphous In–Ga–Zn oxide (In:Ga:Zn = 3:2:1)", "cell": {"name": "cell 8, site 126", "atoms_with_no_defect": "In36 Ga24 Zn12 O102", "side_Å": 13.08, "film's_density_g/cm³": 6.15}, "charge": "0", "metals_about_the_vacant_site_in_the_perfect_film": "InGa2", "atoms_within_4_Å_of_the_defect_or_described_below,_by_their_numbers_in_this_cell,_xyz_in_Å": "the vacant site: 0.00 0.00 0.00; In 15: 0.92 -1.35 0.29; Ga 56: 0.14 0.57 -1.72; Ga 50: -1.77 0.27 1.85; O 147: -0.75 -1.37 2.06; O 135: -1.91 1.77 0.79; O 74: 2.02 -0.54 2.05; O 75: -1.20 -0.17 -2.77; Ga 36: 2.35 1.28 1.65; O 131: 0.83 2.19 2.12; O 151: 2.80 -1.17 -0.89; O 171: 2.71 1.79 -0.05; O 118: 0.03 2.29 -2.45; O 80: 1.63 0.39 -3.02; O 97: 0.99 -3.38 -0.72; O 93: -3.41 -0.41 1.32; O 99: -1.32 -2.80 -2.23; In 27: 0.68 -0.84 3.68; In 19: 3.31 0.83 -1.83; O 170: -1.35 0.87 3.53; In 11: -3.73 1.34 -0.20; O 120: 1.01 -3.26 2.02", "O": "atom 135", "is": "the most changed O within 4 Å", "neighbours_(and_how_many_O_each_metal_has)": "Ga at 1.84 Å (4 O), In at 2.11 Å (6 O), In at 2.14 Å (5 O)", "from_the_defect_Å": 2.73, "in_the_perfect_film": "Ga at 1.88 Å (5 O), In at 2.08 Å (5 O), In at 2.10 Å (6 O)", "moved_from_there_Å": 0.21, "initial-state_shift_in_r²SCAN_eV": 0.11, "of_which_the_change_from_the_perfect_film_eV": 0.55, "absorption_in_the_perfect_film": {"cross-section_in_Mb_at_every_0.5_eV_from_528_eV": {"r²SCAN, whole hole": "0.00 0.00 0.00 0.00 0.01 0.04 0.09 0.21 0.38 0.57 0.79 0.84 0.72 0.62 0.67 0.78 0.77 0.70 0.65 0.70 0.79 0.73 0.64 0.64 0.73 0.75 0.64 0.50 0.40 0.39 0.41 0.41 0.40 0.39 0.37 0.37 0.36 0.31 0.27 0.27 0.29", "r²SCAN, half a hole": "0.00 0.00 0.00 0.01 0.03 0.07 0.14 0.24 0.35 0.56 0.78 0.84 0.70 0.62 0.73 0.90 0.88 0.75 0.74 0.81 0.81 0.78 0.72 0.74 0.93 1.08 0.95 0.67 0.52 0.50 0.51 0.52 0.50 0.47 0.46 0.44 0.39 0.33 0.32 0.33 0.36", "LAK, whole hole": "0.00 0.00 0.00 0.00 0.01 0.04 0.10 0.22 0.38 0.56 0.78 0.83 0.73 0.66 0.70 0.75 0.72 0.67 0.63 0.69 0.74 0.67 0.59 0.60 0.69 0.73 0.64 0.51 0.42 0.41 0.41 0.39 0.38 0.37 0.35 0.36 0.35 0.31 0.27 0.27 0.29"}, "peaks_in_eV_(and_Mb)": {"r²SCAN, whole hole": "533.3 (0.85), 535.7 (0.79), 538.0 (0.79), 540.3 (0.76)", "r²SCAN, half a hole": "533.3 (0.84), 535.7 (0.91), 537.6 (0.81), 540.5 (1.08)", "LAK, whole hole": "533.3 (0.84), 535.6 (0.75), 537.9 (0.74), 540.4 (0.74)"}, "edge_eV": {"r²SCAN, whole hole": 531.62, "r²SCAN, half a hole": 531.54, "LAK, whole hole": 531.6}, "mean_energy_eV": {"r²SCAN, whole hole": 538.59, "r²SCAN, half a hole": 538.87, "LAK, whole hole": 538.56}}, "absorption_with_the_defect": {"cross-section_in_Mb_at_every_0.5_eV_from_528_eV": {"r²SCAN, whole hole": "0.00 0.00 0.00 0.00 0.00 0.02 0.08 0.18 0.36 0.66 0.98 1.12 0.97 0.77 0.74 0.83 0.78 0.67 0.61 0.58 0.59 0.55 0.48 0.46 0.47 0.51 0.53 0.47 0.44 0.44 0.49 0.49 0.42 0.37 0.36 0.35 0.35 0.37 0.37 0.36 0.35", "r²SCAN, half a hole": "0.00 0.00 0.00 0.00 0.01 0.05 0.12 0.21 0.33 0.55 0.87 1.09 1.06 0.86 0.88 1.01 0.99 0.86 0.75 0.75 0.73 0.65 0.58 0.54 0.55 0.63 0.66 0.60 0.54 0.56 0.59 0.56 0.50 0.47 0.44 0.41 0.41 0.42 0.42 0.41 0.38", "LAK, whole hole": "0.00 0.00 0.00 0.00 0.00 0.02 0.08 0.19 0.39 0.68 0.96 1.08 0.96 0.79 0.77 0.82 0.73 0.62 0.57 0.55 0.56 0.51 0.45 0.43 0.46 0.50 0.51 0.47 0.45 0.46 0.50 0.48 0.40 0.36 0.35 0.34 0.34 0.36 0.37 0.35 0.33"}, "peaks_in_eV_(and_Mb)": {"r²SCAN, whole hole": "533.4 (1.12), 535.6 (0.83), 540.8 (0.53), 543.2 (0.50)", "r²SCAN, half a hole": "533.7 (1.12), 535.7 (1.03), 540.9 (0.66), 543.0 (0.59)", "LAK, whole hole": "533.4 (1.08), 535.5 (0.82), 540.9 (0.52), 543.1 (0.51), 546.7 (0.37)"}, "edge_eV": {"r²SCAN, whole hole": 531.72, "r²SCAN, half a hole": 531.7, "LAK, whole hole": 531.69}, "mean_energy_eV": {"r²SCAN, whole hole": 538.47, "r²SCAN, half a hole": 538.67, "LAK, whole hole": 538.43}}, "change_from_the_perfect_film_eV": {"edge": {"r²SCAN, whole hole": 0.11, "r²SCAN, half a hole": 0.16, "LAK, whole hole": 0.09}, "mean energy": {"r²SCAN, whole hole": -0.12, "r²SCAN, half a hole": -0.2, "LAK, whole hole": -0.13}}, "run_times": ["r²SCAN ground state, with core levels and field gradients, in VASP, 2 runs (173 to 174 atoms): 559 to 703 s each on 16 vCPUs (Intel Xeon).", "r²SCAN single point with a core hole, and its absorption at that density, in VASP, 2 runs (173 to 174 atoms): 1,625 to 3,097 s each on 16 vCPUs (AMD EPYC).", "r²SCAN single point with half a core hole, and its absorption at that density, in VASP, 2 runs (173 to 174 atoms): 1,669 to 3,232 s each on 16 vCPUs (AMD EPYC).", "LAK single point with a core hole, and its absorption at that density, in VASP, 2 runs (173 to 174 atoms): 1,562 to 1,927 s each on 16 vCPUs (AMD EPYC).", "LAK ground state, with core levels and field gradients, in VASP, 2 runs (173 to 174 atoms): 779 to 873 s each on 16 vCPUs (Intel Xeon)."]}